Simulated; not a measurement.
{"formula": "Hf3Ni6P5", "space_group": "Pmmn", "property": "relaxed structure and formation energy", "method": {"name": "r²SCAN", "program": "dft", "known_error": "On compounds other than oxides and halides in our tests, it missed measured formation enthalpies by 0.06 eV per atom and volumes by 1.6% on average. Its competing phases and elements may have used any of our builds. Put on one zero, their energies agreed within 0.13 meV per atom in nine of ten, but about one magnetic run in fifty ended in another state."}, "notes": ["A learned potential took the relaxation's first steps, and DFT finished it. No distortion of lower symmetry was looked for, except any that an order of spins or orbitals brings, so the crystal may be unstable against one.", "The values with spin–orbit coupling rest on a further run, with no atom moved. All the others leave it out.", "The hull is built from a list of measured and predicted phases of these elements, in the same method. Most of those were relaxed by a learned potential and then loosely by DFT, which in a few left the potential's cell as it was.", "In our tests the cohesive energies of 22 transition metals missed by 0.4 eV per atom on average, and a compound carries its elements' errors in proportion.", "The states at the Fermi level are averaged over about 0.1 eV.", "A label such as Hf1 counts that element's sites, in the structure's order.", "The formation energy is relative to hcp Hf, ferromagnetic fcc Ni and black P (measured enthalpies usually start from red P or else from white P, which lies higher).", "Our list of phases has no other structure of this formula, so none was compared."], "structure": {"origin_choice": 2, "cell": {"a": 3.573, "b": 11.16, "c": 9.092}, "sites": [["Hf", "2a", 0.25, 0.25, 0.2372], ["Hf", "4e", 0.25, 0.5951, 0.2568], ["Ni", "2b", 0.25, 0.75, 0.0234], ["Ni", "2b", 0.25, 0.75, 0.5218], ["Ni", "4e", 0.25, 0.082, 0.4947], ["Ni", "4e", 0.25, 0.5636, 0.8937], ["P", "2a", 0.25, 0.25, 0.6372], ["P", "4e", 0.25, 0.1271, 0.9697], ["P", "4e", 0.25, 0.58, 0.6535]], "relaxed_in": "r²SCAN", "before_relaxation": {"source": "a calculated one from the Alexandria database", "space_group": "Pmmn", "origin_choice": 2, "cell": {"a": 3.6, "b": 11.251, "c": 9.105}, "sites": [["Hf", "2a", 0.25, 0.25, 0.237], ["Hf", "4e", 0.25, 0.5943, 0.256], ["Ni", "2b", 0.25, 0.75, 0.0236], ["Ni", "2b", 0.25, 0.75, 0.5198], ["Ni", "4e", 0.25, 0.0827, 0.4954], ["Ni", "4e", 0.25, 0.5629, 0.8959], ["P", "2a", 0.25, 0.25, 0.6411], ["P", "4e", 0.25, 0.1281, 0.9688], ["P", "4e", 0.25, 0.5803, 0.6543]]}}, "values": {"formation_energy_eV_per_atom": -0.946, "energy_above_hull_meV_per_atom": 38, "cohesive_energy_eV_per_atom": 5.51, "band_gap_eV": 0.0, "states_at_fermi_level_per_eV_per_atom": 0.39, "unenhanced_sommerfeld_coefficient_mJ_per_K2_per_mol_of_atoms": 0.92, "density_g_per_cm3": 9.55, "volume_Å3_per_atom": 12.95, "magnetic_order": "none", "formation_energy_with_spin_orbit_eV_per_atom": -0.942, "band_gap_with_spin_orbit_eV": 0.0, "states_at_fermi_level_with_spin_orbit_per_eV_per_atom": 0.39, "dimensions_of_bonding": 3, "is_polar": false, "nearest_neighbours_Å": {"Ni–P": 2.19, "Hf–P": 2.67}, "neighbours": {"Hf1": "6 P at 2.79 Å, 10 Ni at 2.83 to 3.00 Å and 2 Hf at 3.57 Å [distorted HfP₆ trigonal prism; 1 more P at 3.64 Å]", "Hf2": "6 P (2 at 2.67, 2 at 2.75 and 2 at 2.77 Å), 8 Ni at 2.74 to 3.32 Å and 3 Hf (1 at 3.46 and 2 at 3.57 Å) [HfP₆ trigonal prism; 2 more P at 3.60 to 3.61 Å]", "Ni1": "4 P at 2.25 Å, 2 Ni at 2.39 Å and 4 Hf (2 at 2.74 and 2 at 2.97 Å)", "Ni2 and Ni3": "4 P at 2.24 to 2.31 Å, 4 Ni at 2.56 to 2.59 Å and 4 Hf at 2.83 to 3.00 Å [NiP₄ tetrahedron, angles 102 to 115°]", "Ni4": "4 P (1 at 2.19, 1 at 2.24 and 2 at 2.29 Å), 1 Ni at 2.39 Å and 4 Hf (2 at 2.86 and 2 at 2.99 Å)", "P1": "4 Ni (2 at 2.28 and 2 at 2.30 Å) and 4 Hf at 2.67 Å", "P2": "5 Ni (1 at 2.24, 2 at 2.25 and 2 at 2.29 Å) and 3 Hf (2 at 2.75 and 1 at 2.79 Å)", "P3": "5 Ni (1 at 2.19, 3 at 2.24 and 1 at 2.31 Å) and 4 Hf (2 at 2.77 and 2 at 2.79 Å)"}, "lowest_mixture_of_other_formulas": [{"formula": "Hf2Ni3P3", "space_group": "Pnma", "share_of_atoms": 0.727, "formation_energy_eV_per_atom": -1.064, "structure_is_from": "the Materials Project"}, {"formula": "HfNi4P2", "space_group": "P4_2/mnm", "share_of_atoms": 0.136, "formation_energy_eV_per_atom": -0.801, "structure_is_from": "the Materials Project"}, {"formula": "Hf2Ni12P7", "space_group": "P-6", "share_of_atoms": 0.136, "formation_energy_eV_per_atom": -0.741, "structure_is_by_analogy": true}], "energy_above_that_mixture_meV_per_atom": 38}, "notes_on_the_results": {"notes": ["Through its 6 P, Hf1 shares edges with 4 Hf and 10 Ni, and corners with 8 Hf (Hf–P–Hf 136 to 142°) and 10 Ni. Through its 6 P, Hf2 shares faces with 2 Hf, edges with 2 Hf and 8 Ni, and corners with 6 Hf (Hf–P–Hf 136 to 142°) and 12 Ni. Through its 4 P, each Ni shares edges with 4 to 5 Hf and 3 to 4 Ni, and corners with 3 to 8 Hf and 6 to 10 Ni (Ni–P–Ni 102 to 142°).", "No lower state came from starting with parallel spins."]}, "run_times": {"relaxation_and_ground_state": ["The learned potential PET-OMat, first guess at the structure, which DFT may not use (28 atoms): 10 s on 4 vCPUs (AMD EPYC).", "r²SCAN single point (28 atoms, 32 k-points, spin-polarised): 72 s on 4 vCPUs (Intel Xeon).", "r²SCAN single point, 4 runs (28 atoms): from 17 s (96 k-points, light settings) to 40 s (240 k-points) on 16 vCPUs (Intel Xeon), summing to 1.8 min.", "r²SCAN relaxation, 2 runs (28 atoms): 63 s (126 k-points, 7 steps) and 70 s (240 k-points, 4 steps) on 16 vCPUs (Intel Xeon).", "r²SCAN single point with band energies (28 atoms, 144 k-points, bands at 137 k-points): 68 s on 16 vCPUs (Intel Xeon).", "r²SCAN single point with density of states (28 atoms, 48 k-points, 384-point k-mesh for the density of states): 27 s on 16 vCPUs (Intel Xeon).", "r²SCAN+SOC single point with density of states (28 atoms, 48 k-points, 384-point k-mesh for the density of states): 3.1 min on 16 vCPUs (Intel Xeon).", "Together these used 2.4 vCPU-hours."]}}